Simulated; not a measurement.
{"formula": "Ca4RhAu3", "space_group": "R-3m", "property": "relaxed structure and formation energy", "method": {"name": "r²SCAN", "program": "dft", "known_error": "On alloys and other crystals with few anions or none in our tests, it missed measured formation enthalpies by 0.05 eV per atom and volumes by 1.5% on average. Its competing phases and elements may have used any of our builds. Put on one zero, their energies agreed within 0.13 meV per atom in nine of ten, but about one magnetic run in fifty ended in another state."}, "notes": ["A learned potential took the relaxation's first steps, and DFT finished it. No distortion of lower symmetry was looked for, except any that an order of spins or orbitals brings, so the crystal may be unstable against one.", "The values with spin–orbit coupling rest on a further run, with no atom moved. All the others leave it out.", "The hull is built from a list of measured and predicted phases of these elements, in the same method. Most of those were relaxed by a learned potential and then loosely by DFT, which in a few left the potential's cell as it was.", "In our tests the cohesive energies of 22 transition metals missed by 0.4 eV per atom on average, and a compound carries its elements' errors in proportion.", "The states at the Fermi level are averaged over about 0.1 eV.", "A label such as Ca1 counts that element's sites, in the structure's order.", "The formation energy is relative to fcc Ca, fcc Rh and fcc Au.", "Our list of phases has no other structure of this formula, so none was compared."], "structure": {"cell": {"a": 5.027, "c": 24.657}, "sites": [["Ca", "6c", 0, 0, 0.1217], ["Ca", "6c", 0, 0, 0.3724], ["Rh", "3a", 0, 0, 0], ["Au", "3b", 0, 0, 0.5], ["Au", "6c", 0, 0, 0.2514]], "relaxed_in": "r²SCAN", "before_relaxation": {"source": "a calculated one from the Alexandria database", "space_group": "R-3m", "cell": {"a": 5.084, "c": 24.844}, "sites": [["Ca", "6c", 0, 0, 0.1215], ["Ca", "6c", 0, 0, 0.3721], ["Rh", "3a", 0, 0, 0], ["Au", "3b", 0, 0, 0.5], ["Au", "6c", 0, 0, 0.2506]]}}, "values": {"formation_energy_eV_per_atom": -0.698, "energy_above_hull_meV_per_atom": 47, "cohesive_energy_eV_per_atom": 3.7, "band_gap_eV": 0.0, "states_at_fermi_level_per_eV_per_atom": 0.51, "unenhanced_sommerfeld_coefficient_mJ_per_K2_per_mol_of_atoms": 1.19, "density_g_per_cm3": 7.89, "volume_Å3_per_atom": 22.48, "magnetic_order": "none", "formation_energy_with_spin_orbit_eV_per_atom": -0.697, "band_gap_with_spin_orbit_eV": 0.0, "states_at_fermi_level_with_spin_orbit_per_eV_per_atom": 0.51, "dimensions_of_bonding": 3, "is_polar": false, "nearest_neighbours_Å": {"Ca–Au": 2.98, "Ca–Rh": 3.0}, "neighbours": {"Ca1": "1 Rh at 3.00 Å, 7 Au (3 at 3.06, 3 at 3.11 and 1 at 3.20 Å) and 6 Ca (3 at 3.55 and 3 at 3.65 Å)", "Ca2": "5 Au (1 at 2.98, 3 at 3.09 and 1 at 3.15 Å), 3 Rh at 3.06 Å and 6 Ca (3 at 3.48 and 3 at 3.55 Å)", "Rh": "8 Ca (2 at 3.00 and 6 at 3.06 Å) and 6 Au at 3.54 Å", "Au1": "8 Ca (6 at 3.11 and 2 at 3.15 Å) and 6 Au at 3.58 Å", "Au2": "8 Ca at 2.98 to 3.20 Å, 3 Rh at 3.54 Å and 3 Au at 3.58 Å"}, "lowest_mixture_of_other_formulas": [{"formula": "Ca5Au4", "space_group": "P2_1/c", "share_of_atoms": 0.562, "formation_energy_eV_per_atom": -0.795, "structure_is_from": "the Materials Project"}, {"formula": "CaAu", "space_group": "P2_1/m", "share_of_atoms": 0.25, "formation_energy_eV_per_atom": -0.853, "structure_is_by_analogy": true}, {"formula": "CaRh2", "space_group": "P6_3/mmc", "share_of_atoms": 0.188, "formation_energy_eV_per_atom": -0.448, "structure_is_by_analogy": true}], "energy_above_that_mixture_meV_per_atom": 47}, "notes_on_the_results": {"notes": ["No lower state came from starting with parallel or opposed spins."]}, "run_times": {"relaxation_and_ground_state": ["The learned potential PET-MAD, first guess at the structure, which DFT may not use (8 atoms): 12 s on 4 vCPUs (Intel Xeon).", "r²SCAN single point, 11 runs: from 5 s (8 atoms, 196 k-points, light settings) to 26 s (16 atoms, 98 k-points, spin-polarised, light settings) on 4 vCPUs, summing to 2.6 min.", "r²SCAN relaxation (8 atoms, 256 k-points, 4 steps): 6 s on 16 vCPUs (AMD EPYC).", "r²SCAN single point with band energies (8 atoms, 256 k-points, bands at 150 k-points): 6 s on 16 vCPUs (AMD EPYC).", "r²SCAN single point with density of states (8 atoms, 108 k-points, 864-point k-mesh for the density of states): 15 s on 4 vCPUs (Intel Xeon).", "r²SCAN+SOC single point with density of states (8 atoms, 108 k-points, 864-point k-mesh for the density of states): 19 s on 16 vCPUs (Intel Xeon).", "Together these used 20 vCPU-minutes."]}}